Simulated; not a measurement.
{"formula": "InSbSe", "space_group": "Cm", "property": "piezoelectric response", "method": {"name": "r²SCAN+rVV10, from the Berry phases and stresses of strained cells, the Born charges and the vibrations at Γ, at 0 K, with the response to a field in r²SCAN", "program": "dft", "known_error": "In our tests of r²SCAN on three crystals like wurtzite, d₃₃ was 2 to 20% from the measured one, and a soft crystal's coefficients, or those whose electrons' and atoms' parts largely cancel, can be much further off."}, "notes": ["The coefficients are the independent ones of one domain, in Voigt's notation, with x along a and y in the plane of a and b. e is for a held strain, and d for a free crystal.", "The values leave out spin–orbit coupling.", "The remaining notes are on the crystal's structure and ground state.", "The gap in r²SCAN+rVV10 is typically 20 to 30% too narrow, by our tests."], "values": {"largest_longitudinal_e_C_per_m2": 0.29, "largest_longitudinal_d_pC_per_N": 11.0, "largest_shear_d_pC_per_N": 13.9, "size_of_hydrostatic_d_pC_per_N": 10.9, "largest_longitudinal_g_mV_m_per_N": 140, "largest_thickness_coupling_k2_percent": 3.7, "largest_shear_thickness_coupling_k2_percent": 1.5, "largest_clamped_film_e31f_C_per_m2": 0.1, "largest_harvesting_figure_GPa": 0.1, "e_C_per_m2": {"e11": -0.24, "e12": -0.11, "e13": -0.17, "e15": -0.05, "e24": -0.03, "e26": -0.08, "e31": -0.02, "e32": -0.04, "e33": -0.13, "e35": -0.08}, "d_pC_per_N": {"d11": -7.2, "d12": -0.1, "d13": -3.0, "d15": -5.3, "d24": -5.2, "d26": -10.9, "d31": 3.4, "d32": -0.4, "d33": -6.4, "d35": -11.7}, "elastic_constants_GPa": {"C11": 26.4, "C12": 10.3, "C13": 12.6, "C22": 66.7, "C23": 15.0, "C33": 37.1, "C44": 14.0, "C55": 10.5, "C66": 9.6, "C15": 2.0, "C25": -4.3, "C35": -6.1, "C46": -4.2}}, "structure": {"cell": {"a": 15.952, "b": 4.063, "c": 6.801, "beta": 114.14}, "sites": [["In", "2a", 0, 0, 0], ["In", "2a", 0.4903, 0, 0.4518], ["Sb", "2a", 0.1882, 0, 0.2714], ["Sb", "2a", 0.6816, 0, 0.5589], ["Se", "2a", 0.4206, 0, 0.7426], ["Se", "2a", 0.8943, 0, 0.2162]], "relaxed_in": "r²SCAN+rVV10", "starting_structure": "a calculated one from the Alexandria database"}, "ground_state": {"method": "r²SCAN+rVV10", "program": "dft", "energy_above_hull_meV_per_atom": 29, "magnetic_order": "none"}, "notes_on_the_results": {"notes": ["The longitudinal e is largest in size along (x, y, z) = (0.79, 0.00, 0.62), at −0.29 C/m². Of that, +0.09 comes from the electrons with the atoms held, and −0.38 from the atoms' shifts, to which the vibration at 129 cm⁻¹ (52% Sb and 42% Se, by kinetic energy) gives −0.40.", "A plate's most nearly longitudinal thickness vibration has a coupling k² of up to 3.7%, with the plate's normal along (x, y, z) = (0.77, 0.00, 0.64). Along it, the static permittivity with the cell held is 8.3, and the stiffness against stretching is 29 GPa. A shear thickness vibration's k² is up to 1.5%, with the normal along (x, y, z) = (0.51, 0.71, 0.48). Its motion is along (x, y, z) = (0.78, −0.32, 0.54), with an e of 0.14 C/m² in size and a stiffness at zero field of 15.2 GPa. The static permittivity along that normal is 9.9.", "In a film that its substrate holds in the plane, the transverse coefficient e₃₁,f, which is the charge on its faces for a stretch in the plane, is up to 0.10 C/m² in size, with the film's normal along (x, y, z) = (0.97, 0.00, 0.23). With that normal, e₃₁,f is −0.10 C/m² for a stretch along (x, y, z) = (−0.23, 0.00, 0.97), against −0.05 for one across that. Of the −0.10, +0.06 comes from the electrons with the atoms held, and −0.16 from the atoms' shifts, to which the vibration at 214 cm⁻¹ (55% In and 35% Se, by kinetic energy) gives −0.13. The harvesting figure e₃₁,f²/ε is up to 0.1 GPa, with the normal along (x, y, z) = (0.97, 0.00, 0.23), where the film's relative permittivity is 8.5.", "In size, the largest longitudinal d is 11.0 pC/N, along (x, y, z) = (0.56, 0.00, 0.83). The largest voltage coefficient g of a plate with electrodes on its faces, which is d over the free crystal's permittivity, both along its normal, is 140 mV m/N, along (x, y, z) = (0.60, 0.00, 0.80). The largest shear coefficient of any cut is 13.9 pC/N in size, with the field along (x, y, z) = (−0.30, 0.00, 0.95), and the shear in a plane that contains the field. The hydrostatic coefficient, which is the polarisation that an equal pressure on all sides gives, is 10.9 pC/N in size."]}, "run_times": {"this_property": ["r²SCAN+rVV10 finite-difference Γ-point phonons with their ground state (6 atoms, 80 k-points): 59 s on 16 vCPUs (AMD EPYC).", "r²SCAN DFPT permittivity and Born charges with their ground state (6 atoms, 80 k-points, 675-point k-mesh for the density and further k-points of its own for the field's response): 1.9 min on 16 vCPUs (AMD EPYC).", "r²SCAN+rVV10 single point with Berry-phase polarisation, 5 runs (6 atoms, 320 k-points): 1.9 to 2.1 min each on 4 vCPUs (AMD EPYC), summing to 10 min.", "r²SCAN+rVV10 single point with Berry-phase polarisation, 4 runs (6 atoms, 320 k-points): 36 to 53 s each on 16 vCPUs (AMD EPYC), summing to 3.2 min.", "Together these used 2.3 vCPU-hours."]}}